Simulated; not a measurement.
{"formula": "PdCu2Zn6", "space_group": "P-62m", "property": "Bader charges", "method": {"name": "r²SCAN, with Bader's analysis of the density", "program": "our DFT code", "known_error": "In our tests on over 100 crystals, our DFT code's and VASP's mean charges of an element differed by 0.01 e in the median, and by about 0.3 e at most, in perchlorates, where our DFT code's match a calculation with all the electrons."}, "notes": ["A Bader charge is not an oxidation state: in a salt it's usually smaller, and in an alloy it also counts how the atoms share the space.", "Our own script averages the atoms' charges, and gives any maximum of the density on a bond between two like atoms of a non-metal or metalloid to those atoms.", "Electrons between the atoms, as in an electride, count as an atom's unless the density has a maximum there."], "structure": {"cell": {"a": 7.252, "c": 2.661}, "sites": [["Pd", "1a", 0, 0, 0], ["Cu", "2d", "1/3", "2/3", 0.5], ["Zn", "3f", 0.3669, 0, 0], ["Zn", "3g", 0.6901, 0, 0.5]], "relaxed_in": "r²SCAN", "starting_structure": "a calculated one from the Alexandria database"}, "values": {"mean_charges_e": {"Pd": -0.63, "Cu": -0.24, "Zn": 0.18}, "mean_basin_volumes_Å3": {"Pd": 16.8, "Cu": 13.5, "Zn": 12.9}}, "ground_state": {"method": "r²SCAN", "program": "our DFT code", "energy_above_hull_meV_per_atom": 82, "magnetic_order": "none"}, "run_times": {"this_property": ["Our DFT code, r²SCAN single point with Bader charges (9 atoms, 931 k-points): 22 s on 4 vCPUs (AMD EPYC)."]}}